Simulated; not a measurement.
{"material": "amorphous SiO₂/largely crystalline HfO₂ with an oxide layer of 50% Mg and 50% Sr, at 10.9×10¹⁴ cations/cm²", "family": "thinner and thicker dipole layers between amorphous silica and largely crystalline hafnia", "design": {"dopant": "Mg", "codopant": "Sr", "share": 50, "cations": 12}, "added_cations_1e14_per_cm2": {"Mg": 5.44, "Sr": 5.44}, "method": "Learned potentials made this structure. NEP89 quenched the two films, and PET-MAD relaxed them, and then, with every mass set to 25 u, melted the middle of the stack at 5000 K, held it at 3200 K for 4.5 ps, cooled it to 1400 K in 9 ps and then to 100 K, and relaxed it. r²SCAN at 500 eV (PAW, Γ point, dipole correction) then relaxed it for up to 12 steps, towards 0.12 eV/Å. Atoms tagged 0 stayed where the potentials put them, and those tagged 2 moved as one body. The undoped stacks' and crystalline oxides' values were calculated beforehand in the DFT code, with the same PAW files. A threshold shift is the vacuum step of a blank, which is the same stack with a layer of HfO₂, less this stack's. The blank's layer has as many cations as this one. What HSE06 adds to the blank is taken from a blank with eight. No cell was tested for whether bonds still join the silica to the hafnia.", "check_against_measurements": "At this dose the method failed its check. With La, Al and Y, mean shifts from the blank were 0.37 V off, where predicting no shift gives 0.29, though the three came out in the measured order. From the stack with no layer, which wasn't the check's zero, they were 0.20 V off. The measured values were interpolated or scaled from other doses, and the other elements and quantities are unchecked at this one. Measured with Mg alone, in other stacks: −0.2 V (Ritzenthaler et al., ICICDT 2015) and −0.5 V (Sato et al., VLSI Symposium 2008), both at unknown doses. Measured with Sr alone, in other stacks: the most negative of five caps of unknown dose (Kirsch et al., Applied Physics Letters, 2008), whose shifts were 0.25 to 0.6 V in size (Sivasubramani et al., VLSI Symposium 2007).", "limits": "There is no silicon channel, gate metal or fixed charge, and the layer was put at the interface by hand. The potentials have no explicit long-range electrostatics. PET-MAD's energies favour large dipoles more than r²SCAN's do, so it probably exaggerates differences between layers. The slab's free faces can set its gap. The melt's height is fixed by an assumed volume for each oxide, which the added thickness mostly repeats.", "note": "This is one small glass. Its step scatters from glass to glass by 0.6 to 1.2 V, depending on the layer, so only the mean of many is a prediction. A state's shares are as the DFT code divides it among the atoms, and another division would give other shares.", "zero_of_the_shifts": "The blank only adds HfO₂ to HfO₂, which should shift nothing, yet its vacuum step lies 0.41 ± 0.05 V from that of the stack with no layer, for an unknown cause. So the zero of these shifts is unsure by about that much, and those from the blank were mostly more negative than the measured ones.", "threshold_shift_of_all_cells_V": {"mean": -1.234, "standard_error": 0.091, "cells": 128, "mean_from_the_stack_with_no_layer": -0.824}, "r2SCAN": {"vacuum_step_hafnia_less_silica_eV": 0.366, "slab_gap_eV": 2.969, "highest_filled_state_shares": {"O": 0.94, "Si": 0.0, "Hf": 0.0, "Sr": 0.01, "Mg": 0.05}, "lowest_empty_state_shares": {"O": 0.62, "Si": 0.35, "Hf": 0.0, "Sr": 0.03, "Mg": 0.0}, "threshold_shift_V": -1.712, "largest_force_left_eV_per_angstrom": 0.057, "dopants": {"Mg": {"effective_coordination_number": 4.16, "oxygen_bond_angstrom": 2.026, "share_of_its_oxygens_on_Si": 0.46, "share_of_its_oxygens_on_Hf": 0.5}, "Sr": {"effective_coordination_number": 5.41, "oxygen_bond_angstrom": 2.554, "share_of_its_oxygens_on_Si": 0.59, "share_of_its_oxygens_on_Hf": 0.37}}, "Si_O_Si_bridges": 42, "oxygens_on_one_Si": 12, "O_O_bonds": 0}, "HSE06_on_that_structure": {"vacuum_step_hafnia_less_silica_eV": 0.276, "slab_gap_eV": 3.887}, "structure_from_the_learned_potentials": {"cell_angstrom": [10.5, 10.5, 30.0], "elements": "O Si Si Si O O O Si O O O O O O O Si O O Si Si O O Si O O Si O O Si O Si O Si O Si O O O Si O O O O O Si Si O O O Si O O O O Si O O Si O O O O O Si O Si O Si Si Si O O O O Hf O O O Hf Hf O Hf O Hf Hf O O Hf O O O O Hf O O O O Hf Hf O O O Hf O O Hf O O O O Hf O Hf Hf O O Hf Hf Hf O O O O O O O O O Hf O O Hf Hf Hf Hf O O O O Hf O O O O Sr Sr Mg O Sr Sr Mg Mg Sr Mg O O O O O Sr O O O O Mg O Mg O", "tags": "000101011001010100111011011100010111100000010000100101010111101011000101121212111112222212121112122222221121222112121211212212111121221211222111111111111111111111111111", "positions_angstrom": [[7.743, 0.365, 5.807], [9.655, 6.299, 8.426], [7.18, 1.645, 6.682], [8.258, 6.483, 11.255], [1.966, 5.513, 6.009], [2.736, 3.67, 10.043], [10.245, 7.582, 7.64], [4.176, 7.963, 13.927], [0.891, 7.923, 12.932], [6.762, 8.245, 5.612], [7.498, 1.3, 8.26], [0.964, 9.987, 11.28], [8.402, 5.485, 7.775], [9.132, 9.17, 11.887], [0.429, 5.288, 8.347], [9.751, 8.202, 13.048], [3.124, 0.401, 7.033], [3.268, 7.054, 7.771], [1.81, 6.536, 13.083], [2.534, 2.646, 11.336], [5.127, 4.996, 12.044], [9.973, 4.476, 6.055], [6.497, 4.136, 12.297], [4.705, 7.535, 12.429], [5.882, 6.712, 7.6], [0.162, 4.667, 14.804], [7.162, 7.7, 11.116], [7.358, 10.266, 10.343], [1.796, 0.036, 7.903], [5.55, 1.588, 6.482], [4.544, 6.226, 8.358], [9.415, 8.934, 14.418], [3.195, 3.532, 8.45], [9.264, 6.568, 9.978], [0.241, 1.976, 13.076], [9.238, 1.581, 12.697], [0.214, 3.116, 14.304], [1.057, 1.199, 8.798], [6.973, 10.341, 8.809], [4.412, 6.795, 5.473], [4.245, 4.676, 7.975], [9.366, 8.758, 5.621], [4.045, 2.17, 8.558], [3.307, 2.796, 12.714], [7.913, 9.271, 6.201], [8.308, 4.665, 6.378], [7.144, 5.593, 5.574], [2.264, 9.379, 8.949], [1.108, 0.843, 13.798], [2.872, 6.86, 6.193], [5.365, 10.351, 8.451], [4.615, 6.47, 9.947], [7.734, 9.245, 7.85], [5.197, 7.781, 15.129], [6.051, 6.814, 5.988], [2.916, 1.096, 10.79], [7.751, 3.126, 6.352], [7.523, 9.226, 11.613], [0.731, 5.435, 13.486], [2.91, 6.867, 14.238], [0.881, 2.623, 11.684], [1.903, 3.441, 7.438], [8.989, 6.775, 12.71], [0.908, 4.65, 6.915], [2.649, 6.136, 11.754], [4.281, 6.254, 11.512], [0.64, 10.018, 6.932], [0.274, 8.526, 6.441], [4.538, 0.976, 7.6], [1.775, 0.118, 10.129], [1.712, 7.989, 5.803], [6.502, 2.668, 11.665], [8.725, 5.515, 18.662], [2.233, 5.792, 22.706], [9.91, 2.313, 20.374], [10.206, 2.297, 22.499], [5.809, 0.524, 20.741], [2.234, 9.292, 22.709], [4.814, 2.4, 20.463], [4.776, 5.861, 20.337], [6.795, 3.944, 16.751], [9.993, 5.8, 20.361], [0.601, 9.294, 18.848], [3.699, 9.291, 24.106], [6.364, 0.548, 23.004], [7.479, 2.299, 22.707], [4.951, 5.797, 22.522], [6.364, 7.546, 23.005], [0.782, 2.465, 18.799], [4.994, 0.545, 24.479], [3.621, 7.554, 20.58], [7.81, 4.048, 24.523], [9.793, 9.365, 20.398], [8.826, 7.501, 20.343], [0.785, 5.861, 18.747], [7.476, 9.298, 22.709], [1.857, 0.425, 16.954], [3.699, 2.291, 24.106], [8.956, 2.296, 24.087], [10.248, 7.547, 24.454], [7.808, 0.549, 24.522], [10.205, 5.796, 22.499], [3.698, 5.791, 24.104], [4.951, 9.297, 22.523], [3.642, 4.088, 20.653], [1.823, 0.592, 18.885], [2.551, 7.541, 24.522], [8.828, 0.625, 20.791], [2.551, 4.041, 24.522], [4.995, 7.543, 24.479], [1.12, 0.542, 22.987], [8.842, 4.076, 20.685], [2.11, 7.659, 19.165], [1.119, 4.041, 22.984], [3.259, 9.682, 19.262], [2.551, 0.541, 24.527], [7.455, 4.034, 19.099], [8.956, 5.795, 24.087], [2.207, 4.004, 19.224], [6.155, 3.986, 20.797], [10.25, 4.043, 24.455], [8.325, 9.527, 18.872], [10.247, 0.546, 24.455], [4.995, 4.045, 24.48], [6.149, 7.526, 20.871], [4.952, 2.298, 22.523], [5.932, 2.33, 18.764], [5.794, 8.787, 18.551], [4.926, 9.116, 20.327], [3.254, 5.802, 18.882], [2.234, 2.29, 22.708], [7.492, 7.572, 18.763], [1.119, 7.542, 22.984], [8.955, 9.296, 24.087], [5.135, 2.924, 17.016], [7.478, 5.797, 22.707], [0.82, 7.521, 20.858], [0.926, 4.107, 20.821], [7.809, 7.546, 24.521], [6.364, 4.047, 23.005], [10.204, 9.296, 22.499], [2.498, 7.722, 17.225], [0.871, 0.595, 20.802], [8.502, 2.322, 18.853], [4.047, 9.486, 16.703], [7.1, 6.263, 15.281], [7.992, 3.126, 15.303], [3.436, 3.943, 17.09], [5.085, 1.193, 13.196], [9.604, 9.874, 16.724], [1.816, 9.788, 12.983], [9.907, 5.905, 17.16], [8.614, 2.359, 10.568], [8.433, 0.198, 13.883], [8.459, 7.444, 17.01], [6.875, 4.125, 13.862], [6.847, 9.923, 12.87], [8.276, 1.203, 15.494], [3.543, 9.456, 13.837], [2.255, 2.226, 15.487], [1.09, 5.047, 16.063], [6.154, 5.801, 18.856], [9.183, 4.907, 15.402], [3.287, 2.063, 19.197], [7.421, 0.72, 19.391], [4.681, 1.566, 15.721], [2.762, 5.857, 16.779], [7.664, 4.978, 11.362]]}, "structure_after_r2SCAN": {"cell_angstrom": [10.5, 10.5, 30.0], "elements": "O Si Si Si O O O Si O O O O O O O Si O O Si Si O O Si O O Si O O Si O Si O Si O Si O O O Si O O O O O Si Si O O O Si O O O O Si O O Si O O O O O Si O Si O Si Si Si O O O O Hf O O O Hf Hf O Hf O Hf Hf O O Hf O O O O Hf O O O O Hf Hf O O O Hf O O Hf O O O O Hf O Hf Hf O O Hf Hf Hf O O O O O O O O O Hf O O Hf Hf Hf Hf O O O O Hf O O O O Sr Sr Mg O Sr Sr Mg Mg Sr Mg O O O O O Sr O O O O Mg O Mg O", "tags": "000101011001010100111011011100010111100000010000100101010111101011000101121212111112222212121112122222221121222112121211212212111121221211222111111111111111111111111111", "positions_angstrom": [[7.743, 0.365, 5.807], [9.655, 6.299, 8.426], [7.18, 1.645, 6.682], [8.269, 6.498, 11.228], [1.966, 5.513, 6.009], [2.729, 3.697, 10.012], [10.245, 7.582, 7.64], [4.16, 7.981, 13.818], [0.976, 7.878, 12.613], [6.762, 8.245, 5.612], [7.498, 1.3, 8.26], [0.965, 10.086, 11.321], [8.402, 5.485, 7.775], [9.146, 9.112, 11.594], [0.429, 5.288, 8.347], [9.868, 8.256, 12.78], [3.124, 0.401, 7.033], [3.268, 7.054, 7.771], [1.849, 6.503, 12.858], [2.522, 2.686, 11.306], [5.222, 5.07, 12.076], [9.973, 4.476, 6.055], [6.576, 4.169, 12.269], [4.678, 7.628, 12.305], [5.882, 6.712, 7.6], [0.216, 4.76, 14.601], [7.119, 7.661, 11.084], [7.257, 10.272, 10.35], [1.796, 0.036, 7.903], [5.55, 1.588, 6.482], [4.544, 6.226, 8.358], [9.788, 9.156, 14.084], [3.195, 3.532, 8.45], [9.28, 6.602, 9.956], [0.228, 2.021, 13.002], [9.262, 1.551, 12.563], [0.087, 3.188, 14.186], [1.057, 1.199, 8.798], [6.973, 10.341, 8.809], [4.412, 6.795, 5.473], [4.245, 4.676, 7.975], [9.366, 8.758, 5.621], [4.045, 2.17, 8.558], [3.312, 2.877, 12.666], [7.913, 9.271, 6.201], [8.308, 4.665, 6.378], [7.144, 5.593, 5.574], [2.264, 9.379, 8.949], [1.177, 0.989, 13.754], [2.872, 6.86, 6.193], [5.365, 10.351, 8.451], [4.725, 6.476, 9.913], [7.734, 9.245, 7.85], [5.177, 7.705, 15.0], [6.051, 6.814, 5.988], [2.936, 1.14, 10.762], [7.751, 3.126, 6.352], [7.521, 9.184, 11.56], [0.759, 5.397, 13.202], [2.896, 6.864, 14.066], [0.88, 2.677, 11.616], [1.903, 3.441, 7.438], [9.028, 6.839, 12.647], [0.908, 4.65, 6.915], [2.744, 6.075, 11.592], [4.366, 6.276, 11.466], [0.64, 10.018, 6.932], [0.274, 8.526, 6.441], [4.538, 0.976, 7.6], [1.784, 0.145, 10.143], [1.712, 7.989, 5.803], [6.505, 2.711, 11.609], [9.022, 5.796, 18.358], [2.595, 6.039, 22.335], [10.303, 2.591, 19.996], [10.568, 2.544, 22.129], [6.171, 0.753, 20.405], [2.596, 9.54, 22.338], [5.184, 2.632, 20.106], [5.119, 6.114, 19.951], [6.96, 4.036, 16.565], [10.332, 6.04, 20.023], [0.959, 9.562, 18.528], [4.061, 9.538, 23.736], [6.726, 0.796, 22.634], [7.841, 2.547, 22.336], [5.313, 6.045, 22.151], [6.726, 7.794, 22.634], [1.216, 2.724, 18.424], [5.356, 0.792, 24.108], [3.982, 7.809, 20.206], [8.172, 4.296, 24.152], [10.144, 9.635, 20.057], [9.197, 7.766, 20.027], [1.115, 6.081, 18.383], [7.838, 9.545, 22.339], [2.123, 0.63, 16.61], [4.061, 2.538, 23.736], [9.318, 2.544, 23.716], [10.61, 7.794, 24.083], [8.17, 0.797, 24.151], [10.567, 6.043, 22.128], [4.06, 6.039, 23.733], [5.313, 9.544, 22.152], [3.987, 4.307, 20.209], [2.198, 0.842, 18.522], [2.913, 7.788, 24.152], [9.207, 0.916, 20.406], [2.914, 4.289, 24.151], [5.357, 7.79, 24.109], [1.482, 0.789, 22.616], [9.186, 4.308, 20.34], [2.444, 7.9, 18.809], [1.481, 4.289, 22.614], [3.629, 9.94, 18.887], [2.913, 0.788, 24.156], [7.793, 4.253, 18.75], [9.318, 6.043, 23.716], [2.546, 4.318, 18.806], [6.489, 4.232, 20.428], [10.612, 4.29, 24.084], [8.672, 9.772, 18.551], [10.609, 0.794, 24.084], [5.357, 4.292, 24.11], [6.516, 7.77, 20.485], [5.314, 2.546, 22.153], [6.379, 2.494, 18.5], [6.13, 9.02, 18.187], [5.287, 9.369, 19.964], [3.605, 6.094, 18.494], [2.596, 2.538, 22.338], [7.837, 7.836, 18.475], [1.481, 7.79, 22.614], [9.317, 9.543, 23.716], [5.261, 3.019, 16.85], [7.84, 6.044, 22.337], [1.192, 7.741, 20.484], [1.28, 4.365, 20.441], [8.171, 7.793, 24.15], [6.726, 4.294, 22.634], [10.566, 9.544, 22.129], [2.668, 7.972, 16.838], [1.266, 0.87, 20.431], [8.943, 2.616, 18.438], [4.348, 9.706, 16.409], [7.123, 6.25, 15.38], [8.181, 3.163, 15.198], [3.705, 4.239, 16.69], [5.074, 1.182, 13.005], [10.009, 10.055, 16.445], [1.729, 9.81, 13.092], [10.18, 6.192, 16.858], [8.62, 2.428, 10.515], [8.482, 0.234, 13.809], [8.761, 7.707, 16.688], [7.049, 4.171, 13.789], [6.929, 9.859, 12.869], [8.447, 1.245, 15.395], [3.551, 9.483, 13.769], [2.414, 2.533, 15.239], [1.295, 5.132, 15.734], [6.475, 6.057, 18.454], [9.312, 5.118, 15.275], [3.799, 2.317, 18.596], [7.808, 1.007, 18.992], [4.86, 1.714, 15.486], [2.996, 6.139, 16.272], [7.721, 4.977, 11.287]]}, "run_times": ["melt and quench of 2 cells with the learned potential PET-MAD, 64 runs (168 atoms): 3,238 to 5,884 s each on 4 vCPUs (AMD EPYC, Intel Xeon).", "r²SCAN relaxation, 128 runs (168 atoms): 125 to 979 s each on 16 vCPUs (AMD EPYC, Intel Xeon).", "HSE06 single point, 4 runs (168 atoms): 448 to 914 s each on 16 vCPUs (AMD EPYC, Intel Xeon)."]}